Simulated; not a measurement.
{"formula": "YbOs2Si2", "space_group": "I4/mmm", "property": "electric field gradients and quadrupole couplings", "method": {"name": "r²SCAN", "program": "dft", "known_error": "These runs use the DFT code's usual PAW data, as the ground state did."}, "notes": ["The gradients are for atoms at rest. Vzz is the tensor's principal value of largest size. A coupling is the size of eQVzz/h, for the isotope's tabulated quadrupole moment Q (Stone, IAEA, INDC(NDS)-0833, 2021).", "Spin–orbit coupling is left out, which can move the gradients at and beside Yb and Os. In our tests it moved some heavy elements' by next to nothing, and Bi's in Bi₂Se₃ by over half.", "We haven't compared a gradient at Os with measurement, so the known error doesn't cover it.", "The gradients are those of the magnetic state, whose order, uneven filling of the orbitals or slight distortion can give a site a gradient or an asymmetry that the structure's symmetry forbids. Where it makes a site's atoms differ, the largest is given. An NQR line leaves out the hyperfine field of that order, which would split it.", "The remaining notes are on the crystal's structure and ground state.", "r²SCAN binds trivalent Yb too weakly, by about 0.6 eV for each Yb atom beyond its usual error, and divalent YbCl₂ by 0.4, in our tests against measurement. It also puts Yb's filled 4f levels too high, which narrows the gap of a compound of divalent Yb or closes it."], "caution": "Some of these results are doubtful; see the notes after them.", "values": {"sites": {"Yb": {"Vzz_1e21_V_per_m2": null}, "Os": {"Vzz_1e21_V_per_m2": 22.7, "asymmetry": 0.02, "Vzz_axis": "along c", "isotope": "189Os", "quadrupole_coupling_size_MHz": 472, "highest_NQR_line_MHz": 236}, "Si": {"Vzz_1e21_V_per_m2": 1.88, "asymmetry": 0.01}}}, "structure": {"cell": {"a": 4.154, "c": 9.635}, "sites": [["Yb", "2a", 0, 0, 0], ["Os", "4d", 0, 0.5, 0.25], ["Si", "4e", 0, 0, 0.3706]], "relaxed_in": "r²SCAN", "starting_structure": "a calculated one from the Materials Project"}, "ground_state": {"method": "r²SCAN", "program": "dft", "energy_above_hull_meV_per_atom": 0, "magnetic_order": "antiferromagnetic", "kind_of_order_is_decided_in_this_method": false}, "notes_on_the_results": {"notes": ["In 10²¹ V/m², Vzz comes out as −14.9 (asymmetry 0.41) at Yb. That isn't given as a value, since the f shell may be partly filled, and this calculation can't be relied on for which of its orbitals are filled.", "By Löwdin's projections in the DFT code, Os's d orbitals hold 7.26 electrons, and dxy + dx²−y² − (dxz + dyz)/2 − dz² is −0.17, with z along the axis of Vzz. These counts move charge from anions to cations, so they compare only between sites with like neighbours, and to about 0.03 electron. A positive imbalance makes Vzz more positive, but uneven p orbitals, which aren't counted, often outweigh it.", "At Si, a coarser mesh of k-points may change the gradient by up to a quarter, or by 0.04 × 10²¹ V/m² where it is small.", "The remaining notes are on the crystal's structure and ground state.", "The magnetic order is undecided, since the lowest states are too close to rank with confidence. DFT often gives a metal weak moments that the real one lacks, so this one's may not be real.", "Spin–orbit coupling takes the ground state's density of states at the Fermi level from 1.11 to 1.52 per eV per atom. So large a change may come from a sharp peak, and is then unreliable.", "Spin–orbit coupling takes the ground state's largest spin moment from 0.32 to 0.21 μB."]}, "run_times": {"this_property": ["r²SCAN single point with electric field gradients (10 atoms, 2,688 k-points, spin-polarised): 4.9 min on 16 vCPUs (Intel Xeon).", "r²SCAN single point with electric field gradients on a coarser k-mesh as a check (10 atoms, 1,152 k-points, spin-polarised): 64 s on 16 vCPUs (Intel Xeon).", "r²SCAN single point (10 atoms, 576 k-points, spin-polarised): 1.7 min on 16 vCPUs (AMD EPYC).", "Together these used 2.0 vCPU-hours."]}}